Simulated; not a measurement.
{"formula": "BaSr3O4", "space_group": "Cmmm", "property": "shifts of the vibrations at Γ with pressure", "method": {"name": "harmonic modes at Γ, from force constants by perturbation theory in r²SCAN, in cells with 2% less and more volume, with the shape and atoms relaxed", "program": "The DFT code, with our own scripts for the modes and their slopes", "known_error": "In our tests on 14 insulators without moments, half of 62 measured slopes, all under 10 cm⁻¹ per GPa, were met within 0.4, and nine in ten within 1.1."}, "notes": ["A Grüneisen parameter is −d ln ν/d ln V, and a slope is that times the frequency over the bulk modulus, both at zero pressure and 0 K.", "In our tests, two codes' Grüneisen parameters differed by up to 0.15 for lines above 170 cm⁻¹, and mostly by up to 0.4 for those from 90 to 150, and none under 90 was compared. For a line near 90 cm⁻¹ that pressure softens fast, they were −5.9 and −4.4.", "Polar modes are taken at their transverse frequencies.", "The remaining notes are on the crystal's structure and ground state.", "The gap in r²SCAN is typically 20 to 30% too narrow, by our tests."], "caution": "The crystal's structure or ground state is in some doubt; see the notes after the results.", "values": {"highest_mode_slope_cm-1_per_GPa": 5.8, "highest_mode_gruneisen_parameter": 1.16, "least_gruneisen_parameter_of_modes_from_50_cm-1": 0.3, "modes": [{"frequency_cm-1": 84, "symmetry": "B1u", "allowed_in": "infrared", "gruneisen_parameter": 1.5, "slope_cm-1_per_GPa": 1.4, "kinetic_energy_and_motion": "Ba 66%, Sr 29%"}, {"frequency_cm-1": 86, "symmetry": "B3u", "allowed_in": "infrared", "gruneisen_parameter": 2.0, "slope_cm-1_per_GPa": 2.0, "kinetic_energy_and_motion": "Sr 63%, Ba 36%"}, {"frequency_cm-1": 89, "symmetry": "B2u", "allowed_in": "infrared", "gruneisen_parameter": 2.2, "slope_cm-1_per_GPa": 2.2, "kinetic_energy_and_motion": "Sr 59%, Ba 39%"}, {"frequency_cm-1": 93, "symmetry": "Au", "allowed_in": "neither Raman nor infrared", "gruneisen_parameter": 2.5, "slope_cm-1_per_GPa": 2.6, "kinetic_energy_and_motion": "Sr 100%"}, {"frequency_cm-1": 117, "symmetry": "B3u", "allowed_in": "infrared", "gruneisen_parameter": 0.3, "slope_cm-1_per_GPa": 0.4, "kinetic_energy_and_motion": "Sr 85%"}, {"frequency_cm-1": 118, "symmetry": "B1u", "allowed_in": "infrared", "gruneisen_parameter": 0.8, "slope_cm-1_per_GPa": 1.0, "kinetic_energy_and_motion": "Sr 95%"}, {"frequency_cm-1": 150, "symmetry": "B2u", "allowed_in": "infrared", "gruneisen_parameter": 4.2, "slope_cm-1_per_GPa": 7.1, "kinetic_energy_and_motion": "O 54%, Sr 44%; stretches Sr–O"}, {"frequency_cm-1": 161, "symmetry": "B3u", "allowed_in": "infrared", "gruneisen_parameter": 3.6, "slope_cm-1_per_GPa": 6.5, "kinetic_energy_and_motion": "O 80%, Sr 17%; stretches Sr–O"}, {"frequency_cm-1": 167, "symmetry": "B1u", "allowed_in": "infrared", "gruneisen_parameter": 3.4, "slope_cm-1_per_GPa": 6.4, "kinetic_energy_and_motion": "O 85%, Sr 15%; stretches Sr–O"}, {"frequency_cm-1": 184, "symmetry": "B2u", "allowed_in": "infrared", "gruneisen_parameter": 1.31, "slope_cm-1_per_GPa": 2.8, "kinetic_energy_and_motion": "Sr 50%, Ba 25%, O 25%"}, {"frequency_cm-1": 212, "symmetry": "B3u", "allowed_in": "infrared", "gruneisen_parameter": 1.15, "slope_cm-1_per_GPa": 2.8, "kinetic_energy_and_motion": "Sr 76%, Ba 17%"}, {"frequency_cm-1": 214, "symmetry": "B2u", "allowed_in": "infrared", "gruneisen_parameter": 1.33, "slope_cm-1_per_GPa": 3.2, "kinetic_energy_and_motion": "Sr 84%"}, {"frequency_cm-1": 220, "symmetry": "B1g", "allowed_in": "Raman", "gruneisen_parameter": 2.3, "slope_cm-1_per_GPa": 5.8, "kinetic_energy_and_motion": "O 100%; stretches Sr–O"}, {"frequency_cm-1": 228, "symmetry": "B3g", "allowed_in": "Raman", "gruneisen_parameter": 2.24, "slope_cm-1_per_GPa": 5.8, "kinetic_energy_and_motion": "O 100%; stretches Sr–O"}, {"frequency_cm-1": 228, "symmetry": "B1u", "allowed_in": "infrared", "gruneisen_parameter": 2.27, "slope_cm-1_per_GPa": 5.9, "kinetic_energy_and_motion": "O 94%; stretches Sr–O and Ba–O"}, {"frequency_cm-1": 230, "symmetry": "B3u", "allowed_in": "infrared", "gruneisen_parameter": 2.15, "slope_cm-1_per_GPa": 5.6, "kinetic_energy_and_motion": "O 92%; stretches Ba–O and Sr–O"}, {"frequency_cm-1": 283, "symmetry": "B2g", "allowed_in": "Raman", "gruneisen_parameter": 1.93, "slope_cm-1_per_GPa": 6.2, "kinetic_energy_and_motion": "O 100%"}, {"frequency_cm-1": 291, "symmetry": "Ag", "allowed_in": "Raman", "gruneisen_parameter": 1.95, "slope_cm-1_per_GPa": 6.5, "kinetic_energy_and_motion": "O 100%; stretches Ba–O and Sr–O"}, {"frequency_cm-1": 300, "symmetry": "B2u", "allowed_in": "infrared", "gruneisen_parameter": 0.81, "slope_cm-1_per_GPa": 2.8, "kinetic_energy_and_motion": "O 93%"}, {"frequency_cm-1": 396, "symmetry": "B1g", "allowed_in": "Raman", "gruneisen_parameter": 1.07, "slope_cm-1_per_GPa": 4.8, "kinetic_energy_and_motion": "O 100%; stretches Sr–O"}, {"frequency_cm-1": 442, "symmetry": "Ag", "allowed_in": "Raman", "gruneisen_parameter": 1.16, "slope_cm-1_per_GPa": 5.8, "kinetic_energy_and_motion": "O 100%; stretches Ba–O and Sr–O"}], "bulk_modulus_GPa": 88, "percent_change_of_axes_for_1_percent_of_volume": {"a": 0.33, "b": 0.34, "c": 0.34}}, "structure": {"cell": {"a": 7.45, "b": 10.521, "c": 3.715}, "sites": [["Ba", "2a", 0, 0, 0], ["Sr", "2b", 0.5, 0, 0], ["Sr", "4f", 0.25, 0.25, 0.5], ["O", "4h", 0.261, 0, 0.5], ["O", "4i", 0, 0.255, 0]], "relaxed_in": "r²SCAN", "starting_structure": "a calculated one from the Alexandria database"}, "ground_state": {"method": "r²SCAN", "program": "dft", "energy_above_hull_meV_per_atom": 26, "magnetic_order": "none"}, "notes_on_the_results": {"notes": ["A separate calculation of its harmonic spectrum, by frozen waves, found no imaginary mode at its own wavevectors.", "The remaining notes are on the crystal's structure and ground state.", "Learned potentials relaxed some other structures of this formula and put them higher, and DFT didn't calculate them, so one may still be lower."]}, "run_times": {"this_property": ["r²SCAN relaxation in a fixed cell, 6 runs (8 atoms, 250 k-points): from 4 s (1 step) to 7 s (3 steps) on 16 vCPUs (AMD EPYC), summing to 32 s.", "r²SCAN DFPT Γ-point phonons with their ground state, 3 runs (8 atoms, 54 k-points): 11 to 12 s each on 16 vCPUs (AMD EPYC), summing to 35 s.", "Together these used 18 vCPU-minutes."]}}